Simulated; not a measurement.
{"formula": "IrPS", "space_group": "P2_13", "property": "infrared spectrum", "method": {"name": "r²SCAN, from the harmonic vibrations at Γ and the Born charges", "program": "dft", "known_error": "In our tests of r²SCAN on 200 measured infrared and Raman lines of 41 crystals, half of the frequencies were within 1.6% and nine in ten within 7%, soft ones worst, but no intensity was compared with a measurement."}, "notes": ["By symmetry, the optical modes are 3A + 3E, seen in Raman spectra alone; and 8T, seen in both Raman and infrared spectra.", "Only a few kinds of bond are examined in naming a mode's motion, so it may also stretch others.", "The lines are at their harmonic, transverse frequencies. Stability away from Γ wasn't calculated. Intensities are areas, averaged over directions and for a mole of the formula as it's written. A relative one has the largest as 100, and is null where symmetry forbids the line. Only the main shares of the kinetic energy are given.", "The values leave out spin–orbit coupling.", "The remaining notes are on the crystal's structure and ground state.", "The gap in r²SCAN is typically 20 to 30% too narrow, by our tests."], "caution": "Some of these results are doubtful; see the notes after them.", "structure": {"cell": {"a": 5.667}, "sites": [["Ir", "4a", 0.2562, 0.2562, 0.2562], ["P", "4a", 0.8616, 0.8616, 0.8616], ["S", "4a", 0.64, 0.64, 0.64]], "relaxed_in": "r²SCAN", "starting_structure": "a calculated one from the Materials Project"}, "values": {"infrared_active_lines": 8, "strongest_line_cm-1": 406, "its_intensity_km_per_mol": 272, "total_intensity_km_per_mol": 978, "highest_polar_longitudinal_frequency_cm-1": 475, "lines": [{"frequency_cm-1": 139, "symmetry": "A", "relative_intensity": null, "raman_active": true, "kinetic_energy": "Ir 93%"}, {"frequency_cm-1": 146, "symmetry": "T", "relative_intensity": 0, "raman_active": true, "kinetic_energy": "Ir 92%"}, {"frequency_cm-1": 156, "symmetry": "E", "relative_intensity": null, "raman_active": true, "kinetic_energy": "Ir 93%"}, {"frequency_cm-1": 185, "symmetry": "T", "relative_intensity": 2, "raman_active": true, "kinetic_energy": "Ir 98%"}, {"frequency_cm-1": 316, "symmetry": "A", "relative_intensity": null, "raman_active": true, "kinetic_energy": "S 47%, P 45%"}, {"frequency_cm-1": 327, "symmetry": "T", "relative_intensity": 89, "raman_active": true, "kinetic_energy": "S 48%, P 40%"}, {"frequency_cm-1": 350, "symmetry": "E", "relative_intensity": null, "raman_active": true, "kinetic_energy": "S 96%"}, {"frequency_cm-1": 352, "symmetry": "T", "relative_intensity": 37, "raman_active": true, "kinetic_energy": "S 78%, Ir 16%"}, {"frequency_cm-1": 366, "symmetry": "T", "relative_intensity": 41, "raman_active": true, "kinetic_energy": "S 91%"}, {"frequency_cm-1": 395, "symmetry": "E", "relative_intensity": null, "raman_active": true, "kinetic_energy": "P 96%"}, {"frequency_cm-1": 406, "symmetry": "T", "relative_intensity": 100, "raman_active": true, "kinetic_energy": "P 95%"}, {"frequency_cm-1": 434, "symmetry": "A", "relative_intensity": null, "raman_active": true, "kinetic_energy": "P 51%, S 49%", "motion": "stretches P–S"}, {"frequency_cm-1": 446, "symmetry": "T", "relative_intensity": 79, "raman_active": true, "kinetic_energy": "P 73%, S 26%"}, {"frequency_cm-1": 473, "symmetry": "T", "relative_intensity": 11, "raman_active": true, "kinetic_energy": "P 61%, S 39%", "motion": "stretches P–S"}]}, "ground_state": {"method": "r²SCAN", "program": "dft", "energy_above_hull_meV_per_atom": 14, "magnetic_order": "none"}, "notes_on_the_results": {"notes": ["The second strongest line, at 327 cm⁻¹, is 89% as strong as the strongest, so a small error could make them change places.", "The Born charges, as means over directions and each element's atoms, are −3.23 for Ir, 2.87 for P and 0.37 for S. A line's dipole needn't follow from the mean Born charges, since their principal values run from −4.10 to −2.80 for Ir and from 0.14 to 0.81 for S. A flat surface's strongest phonon polariton, at which the permittivity is −1, lies at 455 cm⁻¹, and most of its motion is that of lines of higher frequency than the one at 406 cm⁻¹.", "The remaining notes are on the crystal's structure and ground state.", "The crystal lies 14 meV per atom above another structure of this formula, one built by analogy with a form of IrSbS, in space group Pca2_1."]}, "run_times": {"this_property": ["r²SCAN DFPT Γ-point phonons, permittivity and Born charges with their ground state (12 atoms, 5×5×5 k-mesh, further k-points of its own for the field's response): 25 s on 16 vCPUs (AMD EPYC)."]}}